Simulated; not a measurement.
{"formula": "B", "space_group": "Pnnm", "property": "point defect", "of": {"defect": "interstitial H"}, "method": {"name": "r²SCAN supercell at one k-point, searched from several starting structures in PBEsol, corrected for its size, and set against HSE06's band edges", "program": "VASP 6.6.1, with our DFT code for the band edges and the permittivity, and pydefect 0.10.1 for the correction", "known_error": "Hydrogen's levels were 0.07 eV from measured ones on average in eight semiconductors; formation energies were 0.5 eV off for Schottky and Frenkel pairs, nearly all in halides, and a like calculation of neutral oxygen vacancies was 0.8 eV off."}, "notes": ["Charges from +1 to −1 were calculated, in a supercell of 112 atoms whose images lie 10.1 Å apart. There, at one mean-value k-point, away from Γ, VASP relaxed twelve defect structures with PBEsol, and then, with r²SCAN, the best at each charge that the defect held. A relaxation stops, often at its first step in the second functional, once it is predicted to gain under 4 meV more in the first or 8 meV in the second, and that gain is counted. One that runs out of steps may have up to 50 meV left. The size correction (after Kumagai and Oba) uses a static permittivity of 9 to 21 by axis.", "H₂ is taken as no richer than at 1000 K and 1 bar, and all else is at 0 K.", "The remaining notes are on the crystal's structure and ground state.", "A real form can lie above another if it is made at high pressure or temperature. DFT can also misrank two forms, as r²SCAN puts rutile above anatase, and hcp Co above bcc.", "The gap in r²SCAN is typically 20 to 30% too narrow, by our tests."], "caution": "Some of these results are doubtful; see the notes after them.", "structure": {"cell": {"a": 5.032, "b": 5.6, "c": 6.935}, "sites": [["B", "4g", 0.1479, 0.2292, 0], ["B", "4g", 0.3302, 0.9807, 0], ["B", "4g", 0.3357, 0.4924, 0], ["B", "8h", 0.1531, 0.4072, 0.2081], ["B", "8h", 0.1606, 0.7192, 0.1253]], "relaxed_in": "r²SCAN", "starting_structure": "a calculated one from the Materials Project"}, "values": {"host_band_gap_eV": 2.21, "stable_charges": [1, 0, -1], "transition_levels": [{"charges": "+1/0", "above_valence_band_eV": 2.17, "below_conduction_band_eV": 0.04, "kind": "shallow donor"}, {"charges": "0/-1", "above_valence_band_eV": 2.18, "below_conduction_band_eV": 0.03}], "formation_energy_with_fermi_level_at_valence_band_top_eV": {"+1": 0.71, "0": 2.88, "-1": 5.06}, "formation_energy_with_fermi_level_in_mid_gap_eV": 1.82, "growth_for_these_energies": {"favours_the_defect": "most", "chemical_potentials_from_elements_at_0_K_eV": {"H": -0.71}, "in_equilibrium_with": ["H₂ gas at 1000 K and 1 bar"]}}, "ground_state": {"method": "r²SCAN", "program": "our DFT code", "energy_above_hull_meV_per_atom": 29, "magnetic_order": "none"}, "notes_on_the_results": {"notes": ["Aligned by the mean electrostatic potential, HSE06's valence-band top lies 0.44 eV below r²SCAN's, and its conduction-band bottom 0.16 eV above r²SCAN's, whose gap is 1.61 eV with the supercell's settings. Unless it is said below, a deep level stays put while those edges move, so its depth changes by that edge's shift.", "The level (+1/0) is shallow: no deeper state of its electron was found by a search that began in PBEsol, and a hydrogen-like model with a calculated band mass of 0.51 free-electron masses binds it by roughly 0.043 eV.", "At a charge of +1, it has 2 B at 1.25 to 1.28 Å. At a charge of −1, it has 2 B at 1.26 to 1.38 Å.", "The level (0/−1) lies so near the conduction-band bottom that the charge −1 may not be stable. Only its likeliest places were calculated, so a lower one may have been missed. Only the nearest neighbours are listed, so longer bonds may be left out.", "The remaining notes are on the crystal's structure and ground state.", "Another structure of this formula, a measured one (COD 9017847) in space group R-3m, lies 29 meV per atom below the crystal."]}, "run_times": {"this_property": ["Our DFT code, r²SCAN single point (28 atoms, 48 k-points): 5 s on 4 vCPUs (AMD EPYC).", "Our DFT code, HSE06 single point with band energies (28 atoms, 54 k-points, bands at 7 k-points): 84 s on 16 vCPUs (AMD EPYC).", "Our DFT code, r²SCAN single point with band energies (28 atoms, 108 k-points, bands at 4 k-points): 21 s on 4 vCPUs (AMD EPYC 7R43).", "Our DFT code, r²SCAN DFPT Γ-point phonons, permittivity and Born charges with their ground state (28 atoms, 72 k-points, further k-points of its own for the field's response): 5 s on one H100 GPU.", "pydefect, finite-size charge corrections, 12 runs: 2 to 3 s each on 4 vCPUs (AMD EPYC), summing to 28 s.", "Its runs, timed or not, include those on the perfect crystal, and any on an element, but not those behind its hull of competing phases."]}}